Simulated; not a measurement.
{"material": "amorphous SiO₂/largely crystalline HfO₂ with an oxide layer of 50% Bi and 50% Ge", "family": "dipole layers between amorphous silica and largely crystalline hafnia", "design": {"dopant": "Ge", "codopant": "Bi", "share": 50}, "added_cations_1e14_per_cm2": {"Bi": 3.63, "Ge": 3.63}, "method": "Learned potentials made this structure. NEP89 quenched the two films, and PET-MAD relaxed them, and then, with every mass set to 25 u, melted the middle of the stack at 5000 K, held it at 3200 K for 4.5 ps, cooled it to 1400 K in 9 ps and then to 100 K, and relaxed it. r²SCAN at 500 eV (PAW, Γ point, dipole correction) then relaxed it for up to 12 steps, towards 0.12 eV/Å. Atoms tagged 0 stayed where the potentials put them, and those tagged 2 moved as one body. The undoped stacks' and crystalline oxides' values were calculated beforehand in the DFT code, with the same PAW files. A threshold shift is the vacuum step of a blank, which is the same stack with a layer of HfO₂, less this stack's.", "check_against_measurements": "This method missed its check: for six elements, differences between mean shifts were 0.32 V off, where 0.25 was allowed and predicting no change gives 0.44. That supports a large change's direction, and not its size. The other quantities are unchecked. No measured shift was compared for Bi. No measured shift was compared for Ge.", "limits": "There is no silicon channel, gate metal or fixed charge, and the layer was put at the interface by hand. The potentials have no explicit long-range electrostatics. PET-MAD's energies favour large dipoles more than r²SCAN's do, so it probably exaggerates differences between layers. The slab's free faces can set its gap. The melt's height is fixed by an assumed volume for each oxide, which the added thickness mostly repeats.", "note": "This is one small glass. Its step scatters from glass to glass by 0.6 to 1.2 V, depending on the layer, so only the mean of many is a prediction. A state's shares are as the DFT code divides it among the atoms, and another division would give other shares.", "zero_of_the_shifts": "The blank only adds HfO₂ to HfO₂, which should shift nothing, yet its vacuum step lies 0.26 ± 0.05 V from that of the stack with no layer, for an unknown cause. So the zero of these shifts is unsure by about that much, and those from the blank were mostly more negative than the measured ones.", "threshold_shift_of_all_cells_V": {"mean": -0.493, "standard_error": 0.067, "cells": 128, "mean_from_the_stack_with_no_layer": -0.228}, "r2SCAN": {"vacuum_step_hafnia_less_silica_eV": -0.733, "slab_gap_eV": 3.633, "highest_filled_state_shares": {"O": 0.95, "Si": 0.0, "Hf": 0.05, "Bi": 0.0, "Ge": 0.0}, "lowest_empty_state_shares": {"O": 0.46, "Si": 0.02, "Hf": 0.08, "Bi": 0.43, "Ge": 0.02}, "threshold_shift_V": -0.811, "largest_force_left_eV_per_angstrom": 0.101, "dopants": {"Bi": {"effective_coordination_number": 3.62, "oxygen_bond_angstrom": 2.196, "share_of_its_oxygens_on_Si": 0.46, "share_of_its_oxygens_on_Hf": 0.38}, "Ge": {"effective_coordination_number": 3.98, "oxygen_bond_angstrom": 1.759, "share_of_its_oxygens_on_Si": 0.25, "share_of_its_oxygens_on_Hf": 0.62}}, "Si_O_Si_bridges": 43, "oxygens_on_one_Si": 10, "O_O_bonds": 0}, "structure_from_the_learned_potentials": {"cell_angstrom": [10.5, 10.5, 30.0], "elements": "O Si Si Si O O O Si O O O O O O O Si O O Si Si O O Si O O Si O O Si O Si O Si O Si O O O Si O O O O O Si Si O O O Si O O O O Si O O Si O O O O O Si O Si O Si Si Si O O O O O Hf O Hf O O Hf Hf Hf Hf Hf O O O Hf O O O O Hf O Hf O O O O O O O O O O O O O Hf O Hf Hf O Hf Hf O O O O Hf Hf O O O Hf O O Hf O Hf Hf Hf O O O Hf O O O O Hf O O O Bi Ge O O O O O Bi O O Ge Bi O O O O O Bi Ge Ge O", "tags": "1110101001101010110001001000111010000111111011110110101010000101001110101111211111112121212222212212122212221221222111112111222111222211221221211111111111111111111111", "positions_angstrom": [[6.88, 7.133, 15.703], [6.181, 10.0, 10.406], [2.165, 8.394, 11.279], [6.634, 8.382, 7.746], [10.426, 1.881, 12.527], [3.826, 2.789, 9.061], [7.331, 9.922, 11.554], [9.465, 2.589, 8.514], [0.504, 2.255, 8.05], [6.305, 8.098, 13.305], [2.242, 8.233, 9.599], [0.215, 10.23, 8.008], [3.741, 1.469, 11.409], [9.564, 5.928, 6.327], [5.816, 0.975, 9.844], [0.152, 10.073, 6.372], [1.088, 3.354, 10.712], [4.653, 5.602, 11.039], [8.408, 1.641, 6.077], [4.251, 2.934, 7.522], [5.741, 6.997, 7.748], [3.219, 1.023, 19.453], [5.97, 5.375, 7.669], [7.142, 5.053, 6.605], [7.264, 5.139, 11.512], [5.689, 0.572, 6.339], [8.088, 7.968, 7.203], [10.138, 7.206, 8.637], [0.195, 2.048, 10.968], [2.04, 5.219, 12.114], [5.977, 4.736, 10.654], [8.391, 1.663, 7.712], [3.527, 5.889, 12.171], [6.766, 9.087, 9.188], [2.854, 0.858, 6.385], [1.548, 0.157, 5.713], [4.211, 0.313, 5.669], [1.037, 0.856, 10.234], [0.882, 7.275, 9.645], [9.894, 5.253, 11.499], [3.216, 7.462, 12.09], [8.36, 7.493, 11.757], [2.35, 9.825, 11.969], [4.683, 4.481, 7.222], [5.882, 8.14, 14.908], [3.809, 0.013, 12.138], [8.978, 3.028, 14.433], [9.321, 2.268, 10.102], [3.076, 2.492, 6.46], [10.478, 2.486, 14.063], [1.322, 5.713, 9.688], [6.43, 4.784, 9.105], [8.697, 9.244, 13.706], [9.149, 4.119, 8.118], [8.551, 5.927, 12.116], [2.651, 0.53, 7.995], [4.127, 0.161, 13.717], [9.586, 7.378, 7.104], [9.504, 0.503, 5.679], [8.792, 3.213, 5.678], [6.974, 1.133, 5.489], [5.6, 3.22, 11.042], [6.045, 9.573, 6.834], [4.714, 2.097, 10.28], [5.433, 1.809, 7.376], [8.686, 4.574, 6.624], [4.316, 8.008, 15.26], [7.656, 8.707, 12.585], [0.9, 4.904, 11.018], [1.196, 0.878, 8.629], [8.46, 5.672, 13.704], [10.424, 8.464, 6.206], [8.462, 2.514, 20.8], [9.143, 5.822, 17.366], [4.663, 0.876, 16.62], [4.814, 6.772, 19.209], [10.177, 1.247, 22.696], [3.02, 3.002, 20.035], [1.507, 9.053, 16.7], [8.262, 5.001, 20.276], [8.451, 1.281, 19.084], [10.2, 3.751, 20.315], [8.628, 6.61, 19.202], [6.794, 9.183, 20.293], [6.677, 5.026, 24.085], [4.966, 7.89, 20.878], [4.928, 8.978, 24.449], [3.454, 8.318, 18.672], [4.928, 7.61, 22.979], [6.445, 4.038, 15.991], [3.172, 3.776, 22.499], [6.676, 6.494, 22.69], [10.18, 3.776, 22.502], [10.176, 5.025, 24.088], [3.174, 1.247, 22.694], [10.24, 9.347, 20.463], [4.924, 3.729, 24.449], [1.429, 8.975, 24.451], [10.13, 0.204, 18.484], [10.176, 6.495, 22.694], [5.133, 10.332, 20.26], [1.429, 3.728, 24.461], [1.426, 0.918, 24.511], [8.426, 0.921, 24.51], [6.439, 1.601, 14.343], [8.423, 6.173, 24.508], [6.684, 3.774, 22.502], [4.928, 0.919, 24.503], [4.931, 2.749, 20.858], [4.927, 2.36, 22.978], [6.684, 9.023, 22.496], [4.874, 4.347, 17.077], [1.426, 7.61, 22.976], [1.425, 6.172, 24.508], [8.427, 7.612, 22.977], [3.193, 9.548, 20.357], [1.539, 6.386, 17.843], [6.791, 7.572, 18.974], [10.076, 8.156, 18.766], [9.562, 3.005, 18.498], [10.177, 10.272, 24.082], [5.111, 1.121, 18.56], [1.252, 2.565, 20.941], [6.738, 2.422, 18.787], [3.178, 6.496, 22.694], [6.679, 10.275, 24.081], [10.179, 9.024, 22.495], [8.504, 10.41, 20.597], [6.673, 3.725, 20.33], [8.542, 7.86, 20.861], [1.426, 2.363, 22.985], [8.429, 2.364, 22.983], [3.176, 10.271, 24.08], [8.432, 3.73, 24.46], [1.389, 10.289, 20.676], [1.561, 7.773, 20.706], [3.176, 5.024, 24.086], [6.68, 1.246, 22.691], [1.117, 3.662, 14.217], [4.928, 6.172, 24.511], [8.43, 8.978, 24.452], [2.821, 7.528, 16.561], [3.176, 9.023, 22.494], [9.179, 9.139, 16.352], [4.158, 2.99, 18.315], [6.974, 3.685, 14.039], [2.498, 4.757, 14.604], [0.628, 7.774, 11.224], [3.941, 5.214, 13.602], [5.794, 4.994, 19.033], [0.056, 5.734, 19.985], [1.453, 3.893, 18.944], [8.941, 6.986, 15.44], [6.307, 9.67, 15.342], [4.818, 9.588, 11.222], [5.236, 0.546, 15.027], [0.404, 4.354, 17.197], [4.302, 6.255, 17.272], [0.133, 1.192, 15.022], [6.976, 10.448, 18.55], [1.856, 6.262, 15.233], [3.282, 3.939, 15.915], [8.59, 0.35, 15.122], [1.684, 6.356, 19.606], [0.002, 9.32, 17.463], [3.237, 5.571, 19.956]]}, "structure_after_r2SCAN": {"cell_angstrom": [10.5, 10.5, 30.0], "elements": "O Si Si Si O O O Si O O O O O O O Si O O Si Si O O Si O O Si O O Si O Si O Si O Si O O O Si O O O O O Si Si O O O Si O O O O Si O O Si O O O O O Si O Si O Si Si Si O O O O O Hf O Hf O O Hf Hf Hf Hf Hf O O O Hf O O O O Hf O Hf O O O O O O O O O O O O O Hf O Hf Hf O Hf Hf O O O O Hf Hf O O O Hf O O Hf O Hf Hf Hf O O O Hf O O O O Hf O O O Bi Ge O O O O O Bi O O Ge Bi O O O O O Bi Ge Ge O", "tags": "1110101001101010110001001000111010000111111011110110101010000101001110101111211111112121212222212212122212221221222111112111222111222211221221211111111111111111111111", "positions_angstrom": [[7.245, 6.947, 15.645], [6.232, 9.984, 10.432], [2.201, 8.39, 11.302], [6.634, 8.382, 7.746], [10.515, 1.992, 12.485], [3.826, 2.789, 9.061], [7.402, 9.834, 11.557], [9.465, 2.589, 8.514], [0.504, 2.255, 8.05], [6.521, 7.893, 13.253], [2.247, 8.309, 9.612], [0.215, 10.23, 8.008], [3.768, 1.424, 11.422], [9.564, 5.928, 6.327], [5.86, 0.978, 9.897], [0.152, 10.073, 6.372], [1.189, 3.326, 10.53], [4.792, 5.713, 10.985], [8.408, 1.641, 6.077], [4.251, 2.934, 7.522], [5.741, 6.997, 7.748], [3.631, 0.725, 19.444], [5.97, 5.375, 7.669], [7.142, 5.053, 6.605], [7.382, 4.995, 11.488], [5.689, 0.572, 6.339], [8.088, 7.968, 7.203], [10.138, 7.206, 8.637], [0.262, 2.075, 10.921], [2.178, 5.129, 11.968], [6.037, 4.727, 10.662], [8.391, 1.663, 7.712], [3.622, 5.861, 12.102], [6.766, 9.087, 9.188], [2.854, 0.858, 6.385], [1.548, 0.157, 5.713], [4.211, 0.313, 5.669], [1.049, 0.823, 10.232], [0.915, 7.305, 9.626], [10.018, 5.192, 11.3], [3.239, 7.423, 12.087], [8.445, 7.378, 11.568], [2.427, 9.792, 12.056], [4.683, 4.481, 7.222], [6.199, 7.925, 14.873], [3.898, -0.021, 12.176], [9.505, 3.008, 14.695], [9.353, 2.276, 10.105], [3.076, 2.492, 6.46], [10.857, 2.319, 14.063], [1.446, 5.768, 9.578], [6.43, 4.784, 9.105], [8.936, 9.024, 13.576], [9.149, 4.119, 8.118], [8.69, 5.831, 11.974], [2.651, 0.53, 7.995], [4.375, 0.137, 13.718], [9.586, 7.378, 7.104], [9.504, 0.503, 5.679], [8.792, 3.213, 5.678], [6.974, 1.133, 5.489], [5.553, 3.245, 11.054], [6.045, 9.573, 6.834], [4.72, 2.09, 10.294], [5.433, 1.809, 7.376], [8.686, 4.574, 6.624], [4.657, 7.738, 15.275], [7.815, 8.564, 12.492], [1.044, 4.876, 10.86], [1.196, 0.878, 8.629], [8.741, 5.58, 13.563], [10.424, 8.464, 6.206], [8.875, 2.192, 20.789], [9.519, 5.542, 17.354], [5.11, 0.714, 16.599], [5.227, 6.462, 19.202], [10.598, 0.931, 22.69], [3.422, 2.712, 20.02], [1.892, 8.738, 16.698], [8.683, 4.679, 20.286], [8.849, 0.977, 19.059], [10.613, 3.441, 20.319], [9.014, 6.294, 19.217], [7.199, 8.885, 20.285], [7.098, 4.71, 24.079], [5.375, 7.578, 20.869], [5.349, 8.662, 24.444], [3.894, 8.023, 18.648], [5.349, 7.294, 22.973], [7.005, 3.837, 16.03], [3.593, 3.459, 22.493], [7.097, 6.177, 22.684], [10.601, 3.459, 22.496], [10.597, 4.708, 24.082], [3.596, 0.93, 22.688], [10.648, 9.028, 20.461], [5.345, 3.412, 24.444], [1.85, 8.658, 24.445], [10.51, -0.071, 18.399], [10.597, 6.178, 22.689], [5.543, 10.038, 20.28], [1.85, 3.411, 24.456], [1.847, 0.601, 24.506], [8.847, 0.605, 24.504], [6.865, 1.383, 14.297], [8.844, 5.856, 24.503], [7.105, 3.457, 22.496], [5.349, 0.603, 24.498], [5.346, 2.43, 20.836], [5.348, 2.043, 22.972], [7.105, 8.707, 22.49], [5.379, 4.043, 17.081], [1.847, 7.293, 22.97], [1.846, 5.855, 24.503], [8.848, 7.295, 22.971], [3.608, 9.244, 20.354], [1.934, 6.098, 17.876], [7.201, 7.278, 18.97], [10.431, 7.871, 18.734], [9.957, 2.718, 18.487], [10.598, 9.955, 24.076], [5.512, 0.842, 18.568], [1.673, 2.262, 20.937], [7.15, 2.138, 18.762], [3.599, 6.179, 22.688], [7.1, 9.958, 24.075], [10.6, 8.707, 22.489], [8.921, 10.098, 20.568], [7.092, 3.408, 20.333], [8.955, 7.548, 20.857], [1.847, 2.046, 22.98], [8.85, 2.047, 22.977], [3.597, 9.954, 24.075], [8.853, 3.413, 24.454], [1.793, 9.974, 20.638], [1.983, 7.458, 20.695], [3.596, 4.707, 24.08], [7.101, 0.929, 22.685], [1.644, 3.324, 14.206], [5.349, 5.855, 24.506], [8.851, 8.661, 24.446], [3.217, 7.219, 16.61], [3.597, 8.706, 22.488], [9.602, 8.85, 16.245], [4.571, 2.725, 18.313], [7.494, 3.469, 14.086], [2.964, 4.462, 14.614], [0.673, 7.74, 11.23], [4.146, 5.112, 13.445], [6.239, 4.709, 19.053], [0.455, 5.432, 20.013], [1.836, 3.614, 18.94], [9.291, 6.715, 15.394], [6.611, 9.466, 15.265], [4.874, 9.551, 11.233], [5.594, 0.391, 14.976], [0.719, 4.077, 17.197], [4.711, 5.915, 17.272], [0.48, 0.874, 14.779], [7.362, 10.149, 18.549], [2.255, 5.882, 15.344], [3.992, 3.616, 15.712], [8.968, 0.054, 15.048], [2.091, 6.018, 19.622], [0.379, 9.019, 17.431], [3.655, 5.248, 19.968]]}, "run_times": ["melt and quench of 2 cells with the learned potential PET-MAD, 64 runs (166 atoms): 2,166 to 7,622 s each on 4 vCPUs (AMD EPYC, Intel Xeon).", "r²SCAN relaxation, 128 runs (166 atoms): 136 to 1,329 s each on 16 vCPUs (AMD EPYC, Intel Xeon).", "HSE06 single point, 4 runs (166 atoms): 404 to 640 s each on 16 vCPUs (AMD EPYC, Intel Xeon)."]}